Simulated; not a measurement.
{"formula": "MnZn13", "space_group": "C2/m", "property": "orbital make-up of the electronic states", "method": {"name": "r²SCAN, with Löwdin's projections of the states", "program": "our DFT code", "known_error": "In our tests on 61 crystals, our DFT code and VASP agreed within 0.05 eV on a centre and 1 point on a share nine times in ten, but another choice of orbitals often changes a share by 10 to 60% of itself, and typically moves a centre by 0.1 eV, or by 0.3 for an early metal's d and 0.7 for a metal's p."}, "notes": ["Our DFT code projects the states on free atoms' orbitals, made orthogonal by Löwdin's method, and our own script averages over energy, so counts and shares are approximate.", "A shell's centre is the mean energy of the middle 80% of its filled states, over all its element's atoms, and its marks are the means around their 10% and 90% points. Its count includes its share of the bonds, so a formally empty shell has one too.", "In our tests against measurement (in arXiv:1505.05245 and arXiv:2007.11150), r²SCAN put the d states of Zn and Cd 1.6 to 3.2 eV too high.", "Energies are from the Fermi level, and states are counted down to −12 eV, or −17 for Zn 3d. A shell may have gaps between its marks, so its centre is a mean and needn't be a level. Weight in a distant band can pull a mark far out, and the centre too.", "Densities of states are of both spins, and are converged to about 5%, except beside narrow peaks and in dips. Those at the Fermi level are averaged over about 0.1 eV, so beside a steep edge they take in its tail.", "The remaining notes are on the crystal's structure and ground state.", "r²SCAN can give a metal moments that are too large, or that the real one lacks, and can choose the wrong order."], "caution": "Some of these results are doubtful; see the notes after them.", "structure": {"cell": {"a": 10.474, "b": 6.969, "c": 5.891, "beta": 106.5}, "sites": [["Mn", "2a", 0, 0, 0], ["Zn", "2c", 0, 0, 0.5], ["Zn", "4i", 0.2309, 0, 0.3691], ["Zn", "4i", 0.3859, 0, 0.0438], ["Zn", "8j", 0.0798, 0.3086, 0.3275], ["Zn", "8j", 0.1829, 0.1903, 0.7907]], "relaxed_in": "r²SCAN", "starting_structure": "a calculated one from the Alexandria database"}, "values": {"filled_shells": {"Mn 3d": {"electrons_per_atom": 5.7, "centre_eV": -3.52, "lower_mark_eV": -4.6, "upper_mark_eV": -1.5}, "Zn 3d": {"electrons_per_atom": 10.0, "centre_eV": -8.0, "lower_mark_eV": -8.7, "upper_mark_eV": -7.4}}, "states_at_the_fermi_level_per_eV_per_atom": 0.23, "mean_states_per_eV_per_atom_in_ranges_from_the_fermi_level": {"−1.5 to 0 eV": 0.26, "−0.3 to 0 eV": 0.24, "0 to 0.3 eV": 0.24, "0 to 1.5 eV": 0.36}, "shares_at_the_fermi_level_percent": {"Mn 3d": 14, "Zn 3d": 2, "the rest": 83}, "states_at_the_fermi_level_per_eV_per_atom_of_its_element": {"Mn 3d": 0.47, "Zn 3d": 0.005}}, "ground_state": {"method": "r²SCAN", "program": "our DFT code", "energy_above_hull_meV_per_atom": 64, "magnetic_order": "antiferromagnetic"}, "notes_on_the_results": {"notes": ["Within 1.5 eV of the Fermi level the density of states, per eV and atom and averaged over about 0.1 eV, is highest (0.50) at +1.35 eV. Within 1.5 eV of the Fermi level it is lowest (0.23) at the Fermi level.", "The rest of the states lies in shells that aren't named, such as most elements' outer s, or in no orbital, as between the atoms. At the Fermi level it is so large that the named shells are a poor description. Most metals' empty p shells aren't projected on, so their neighbours' counts and shares take in part of that weight.", "The remaining notes are on the crystal's structure and ground state.", "Another structure of this formula, one from the Materials Project in space group C2/m too but with its atoms arranged differently, lies 51 meV per atom below the crystal."]}, "run_times": {"this_property": ["Our DFT code, r²SCAN single point with density of states (28 atoms, 126 k-points, 792-point k-mesh for the density of states, spin-polarised): 16 min on 16 vCPUs (Intel Xeon)."]}}